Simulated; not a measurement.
{"material": "TiAl(101) on NaCl(001) (rock salt structure)", "family": "metal films on oxides and halides", "design": {"metal": "TiAl(101)", "substrate": "NaCl(001)"}, "interface": "TiAl(101) on NaCl(001) (rock salt structure)", "metal_structure": "L1₀", "model": "A clean film on a clean face, at 0 K. It is strained to a common cell with at least six of its atoms to a layer, and never to a smaller one or a multiple of that, even where the two lattices match, so it usually meets the face at many different sites. The work of adhesion is the work to part them, or twice the metal's surface energy if that is less. The contact angle follows from it by the Young–Dupré equation.", "method": "r²SCAN+rVV10 with PAW at 450 eV, in the DFT code. The learned potential PET-MAD searched for the face's reconstruction and the film's placing, and DFT relaxed the lowest that it found, with the ceramic's lower half held and the film's outer layers rigid. There is no dipole correction. Each material's crystal and surface energy, and an insulator's band edges, were calculated once beforehand, and aren't among this design's timed runs.", "check_against_measurements": {"summary": "The work of adhesion was compared with published wetting, mostly read at second hand (Harding 1970, Ogino 1973, Li 1992, Gladkikh 2015, and others). Nearly all is of liquid drops, whose works were divided by 0.78, the median ratio of the liquids' measured tensions to the calculated surface energies. On 46 pairs, changes were 0.73 J/m² off, against 0.84 for predicting none, but changes of substrate alone were no better than predicting none, and Fe, Co and Ni on silica came out about 1 J/m² too low. So the least change is supported only for a change of metal. A single contact angle, fitted to all pairs, does better, at 0.60. Pairs that reacted in the laboratory were left out, though some are allowed here, such as Ti on MgO. The angle was not scored, and the height and the barrier are unchecked. Three pairs that were found later, on Y₂O₃ and BaTiO₃, were missed by 0.4 to 0.6 J/m², and leave those figures nearly as they are. Only 16 of the listed crystals were compared, so the rest are unchecked, as are films of Sb, Bi and compounds.", "properties": {"work of adhesion": {"bar": "missed, with an error in a change of 0.73 J/m² where at most 0.45 was allowed, and 73% of signs right where 80% were needed", "least_change_taken_as_resolved": "0.8 J/m²"}}, "failed": {"a work of adhesion's change between two substrates": "an error in a change of 0.68 J/m², against a bar of 0.45 and 0.60 for predicting no change"}}, "warnings": ["The film is perfectly ordered, and none of its elements is let gather at a face. Its contact angle is only formal."], "work_of_adhesion_J_per_m2": 0.36, "work_to_part_J_per_m2": 0.36, "work_to_part_before_sides_relax_J_per_m2": 0.52, "work_to_part_by_PET_MAD_J_per_m2": 0.19, "given_back_as_sides_relax_J_per_m2": {"film": 0.09, "ceramic": 0.06}, "contact_angle_degrees": 146, "metal_surface_energy_J_per_m2": 2.05, "ceramic_surface_energy_mean_of_both_faces_J_per_m2": 0.27, "first_layer_above_highest_ceramic_atom_angstrom": 2.87, "first_layer_to_nearest_ceramic_atom": {"Al–Na": {"least_angstrom": 3.49, "mean_angstrom": 3.63, "film_atoms": 8, "film_atoms_near_the_least": 8, "near_means_within_angstrom": 0.35}, "Al–Cl": {"least_angstrom": 3.68, "mean_angstrom": 3.74, "film_atoms": 8, "film_atoms_near_the_least": 8, "near_means_within_angstrom": 0.35}, "Ti–Na": {"least_angstrom": 3.48, "mean_angstrom": 3.67, "film_atoms": 8, "film_atoms_near_the_least": 7, "near_means_within_angstrom": 0.35}, "Ti–Cl": {"least_angstrom": 2.68, "mean_angstrom": 3.49, "film_atoms": 8, "film_atoms_near_the_least": 3, "near_means_within_angstrom": 0.35}}, "in_the_top_angstrom_of_a_cell_of_the_bare_face": "1 Cl and 1 Na", "area_angstrom2": 108.5, "film_principal_strains": [-0.008, -0.0125], "angle_as_laid_between_film_shortest_in_plane_bond_and_face_shortest_repeat_degrees": 45.0, "k_mesh": [5, 2, 1], "electron_barrier_with_HSE06_edges_eV": 2.43, "ceramic_HSE06_gap_on_its_mesh_eV": 6.65, "barrier_range_over_the_middle_atoms_eV": 0.57, "barrier_definition": "The bulk's HSE06 conduction edge, lined up on the electrostatic potential at the slab's middle atoms, less the slab's r²SCAN+rVV10 Fermi level. The range is the span of those atoms' line-ups. That span is between single sites of a thin, relaxed slab, and isn't the mean's error. In 173 test designs the innermost atoms alone moved the mean by at most about 0.25 eV.", "bulk_HSE06_and_r2SCAN_edges_seconds_on_16_CPUs": 3, "crystals": ["TiAl is indexed in P4/mmm, with a = 2.806 Å, c = 4.057 Å, as DFT relaxed it. It started from the Materials Project's entry mp-1953, which PET-MAD relaxed first."], "structure_relaxed_by_PET_MAD": {"cell_angstrom": [[3.937, 3.937, 0.0], [-15.746, 11.81, 0.0], [0.0, 0.0, 26.929]], "elements": ["Na", "Na", "Na", "Na", "Na", "Na", "Na", "Cl", "Cl", "Cl", "Cl", "Cl", "Cl", "Cl", "Na", "Na", "Na", "Na", "Na", "Na", "Na", "Cl", "Cl", "Cl", "Cl", "Cl", "Cl", "Cl", "Na", "Na", "Na", "Na", "Na", "Na", "Na", "Cl", "Cl", "Cl", "Cl", "Cl", "Cl", "Cl", "Ti", "Ti", "Ti", "Ti", "Ti", "Ti", "Ti", "Ti", "Al", "Al", "Al", "Al", "Al", "Al", "Al", "Al", "Ti", "Ti", "Ti", "Ti", "Ti", "Ti", "Ti", "Ti", "Al", "Al", "Al", "Al", "Al", "Al", "Al", "Al", "Ti", "Ti", "Ti", "Ti", "Ti", "Ti", "Ti", "Ti", "Al", "Al", "Al", "Al", "Al", "Al", "Al", "Al", "Ti", "Ti", "Ti", "Ti", "Ti", "Ti", "Ti", "Ti", "Al", "Al", "Al", "Al", "Al", "Al", "Al", "Al"], "positions_angstrom": [[-9.84, 13.779, 5.595], [-5.903, 9.842, 5.595], [-9.84, 9.842, 5.595], [-1.966, 5.905, 5.595], [-5.903, 5.905, 5.595], [-13.776, 13.779, 5.595], [-1.966, 1.969, 5.595], [-11.808, 11.81, 5.5], [-7.872, 7.873, 5.5], [-7.872, 11.81, 5.5], [-3.935, 3.937, 5.5], [-3.935, 7.873, 5.5], [-15.745, 11.81, 5.5], [0.001, 3.937, 5.5], [-11.81, 11.81, 8.342], [-7.873, 7.873, 8.342], [-7.873, 11.81, 8.342], [-3.937, 3.937, 8.342], [-3.937, 7.873, 8.342], [0.0, 0.0, 8.342], [-0.0, 3.937, 8.342], [-9.842, 13.778, 8.342], [-5.905, 9.842, 8.342], [-9.842, 9.842, 8.342], [-1.968, 5.905, 8.342], [-5.905, 5.905, 8.342], [1.968, 1.968, 8.342], [-1.968, 1.968, 8.342], [-9.747, 13.726, 11.212], [-5.906, 9.888, 11.216], [-9.82, 9.858, 11.146], [-1.93, 5.908, 11.239], [-5.867, 5.912, 11.153], [-13.745, 13.788, 11.174], [-1.937, 1.97, 11.22], [-11.78, 11.83, 11.001], [-7.842, 7.902, 10.994], [-7.822, 11.815, 11.589], [-3.889, 3.93, 11.06], [-4.009, 8.007, 11.612], [-15.554, 11.678, 11.646], [0.032, 3.931, 11.089], [-11.142, 15.367, 14.282], [-14.574, 18.809, 14.551], [-18.0, 22.228, 14.633], [-21.445, 25.67, 14.652], [-9.146, 17.313, 14.61], [-12.592, 20.766, 14.537], [-19.958, 20.249, 14.28], [-23.422, 23.707, 14.26], [-13.832, 16.096, 14.448], [-17.255, 19.526, 14.422], [-20.704, 22.961, 14.406], [-24.152, 26.412, 14.404], [-11.85, 18.057, 14.433], [-15.283, 21.476, 14.441], [-18.73, 24.926, 14.436], [-22.187, 28.383, 14.433], [-13.464, 17.702, 16.824], [-16.899, 21.134, 16.822], [-20.333, 24.565, 16.808], [-23.778, 28.01, 16.798], [-11.479, 19.653, 16.8], [-14.938, 23.112, 16.766], [-22.332, 22.63, 16.778], [-25.779, 26.078, 16.778], [-12.705, 14.994, 16.772], [-16.165, 18.424, 16.796], [-19.627, 21.853, 16.774], [-23.075, 25.3, 16.776], [-10.759, 16.941, 16.772], [-14.185, 20.402, 16.798], [-17.617, 23.859, 16.776], [-21.066, 27.306, 16.778], [-12.325, 16.56, 19.121], [-15.77, 20.005, 19.121], [-19.214, 23.45, 19.121], [-22.659, 26.894, 19.121], [-10.357, 18.529, 19.121], [-13.802, 21.973, 19.121], [-21.183, 21.481, 19.121], [-24.627, 24.926, 19.121], [-11.587, 13.854, 19.121], [-15.032, 17.299, 19.121], [-18.476, 20.743, 19.121], [-21.921, 24.188, 19.121], [-9.619, 15.822, 19.121], [-13.064, 19.267, 19.121], [-16.508, 22.712, 19.121], [-19.953, 26.156, 19.121], [-11.211, 15.446, 21.429], [-14.655, 18.89, 21.429], [-18.1, 22.335, 21.429], [-21.544, 25.779, 21.429], [-9.242, 17.414, 21.429], [-12.687, 20.859, 21.429], [-20.068, 20.367, 21.429], [-23.513, 23.811, 21.429], [-13.917, 16.184, 21.429], [-17.362, 19.628, 21.429], [-20.806, 23.073, 21.429], [-24.251, 26.518, 21.429], [-11.949, 18.152, 21.429], [-15.393, 21.597, 21.429], [-18.838, 25.041, 21.429], [-22.282, 28.486, 21.429]]}, "structure_relaxed_by_DFT": {"cell_angstrom": [[3.937, 3.937, 0.0], [-15.746, 11.81, 0.0], [0.0, 0.0, 26.929]], "elements": ["Na", "Na", "Na", "Na", "Na", "Na", "Na", "Cl", "Cl", "Cl", "Cl", "Cl", "Cl", "Cl", "Na", "Na", "Na", "Na", "Na", "Na", "Na", "Cl", "Cl", "Cl", "Cl", "Cl", "Cl", "Cl", "Na", "Na", "Na", "Na", "Na", "Na", "Na", "Cl", "Cl", "Cl", "Cl", "Cl", "Cl", "Cl", "Ti", "Ti", "Ti", "Ti", "Ti", "Ti", "Ti", "Ti", "Al", "Al", "Al", "Al", "Al", "Al", "Al", "Al", "Ti", "Ti", "Ti", "Ti", "Ti", "Ti", "Ti", "Ti", "Al", "Al", "Al", "Al", "Al", "Al", "Al", "Al", "Ti", "Ti", "Ti", "Ti", "Ti", "Ti", "Ti", "Ti", "Al", "Al", "Al", "Al", "Al", "Al", "Al", "Al", "Ti", "Ti", "Ti", "Ti", "Ti", "Ti", "Ti", "Ti", "Al", "Al", "Al", "Al", "Al", "Al", "Al", "Al"], "positions_angstrom": [[-9.84, 13.779, 5.595], [-5.903, 9.842, 5.595], [-9.84, 9.842, 5.595], [-1.966, 5.905, 5.595], [-5.903, 5.905, 5.595], [-13.776, 13.779, 5.595], [-1.966, 1.969, 5.595], [-11.808, 11.81, 5.5], [-7.872, 7.873, 5.5], [-7.872, 11.81, 5.5], [-3.935, 3.937, 5.5], [-3.935, 7.873, 5.5], [-15.745, 11.81, 5.5], [0.001, 3.937, 5.5], [-11.81, 11.81, 8.342], [-7.873, 7.873, 8.342], [-7.873, 11.81, 8.342], [-3.937, 3.937, 8.342], [-3.937, 7.873, 8.342], [0.0, 0.0, 8.342], [0.0, 3.937, 8.342], [-9.842, 13.778, 8.342], [-5.905, 9.842, 8.342], [-9.842, 9.842, 8.342], [-1.968, 5.905, 8.342], [-5.905, 5.905, 8.342], [1.968, 1.968, 8.342], [-1.968, 1.968, 8.342], [-9.726, 13.71, 11.179], [-5.891, 9.879, 11.193], [-9.8, 9.845, 11.161], [-1.924, 5.897, 11.203], [-5.868, 5.911, 11.168], [-13.733, 13.781, 11.189], [-1.948, 1.982, 11.196], [-11.751, 11.803, 10.978], [-7.84, 7.894, 10.97], [-7.793, 11.799, 11.549], [-3.915, 3.952, 11.004], [-3.988, 7.991, 11.586], [-15.537, 11.672, 11.577], [0.042, 3.932, 11.058], [-11.147, 15.353, 14.241], [-14.562, 18.783, 14.579], [-18.003, 22.212, 14.629], [-21.458, 25.664, 14.636], [-9.162, 17.311, 14.622], [-12.606, 20.768, 14.553], [-19.958, 20.232, 14.239], [-23.427, 23.694, 14.225], [-13.846, 16.096, 14.468], [-17.249, 19.519, 14.439], [-20.708, 22.957, 14.429], [-24.165, 26.412, 14.432], [-11.866, 18.06, 14.459], [-15.287, 21.462, 14.461], [-18.738, 24.919, 14.453], [-22.2, 28.382, 14.452], [-13.482, 17.708, 16.846], [-16.911, 21.137, 16.834], [-20.349, 24.572, 16.816], [-23.79, 28.013, 16.81], [-11.49, 19.652, 16.807], [-14.942, 23.107, 16.766], [-22.344, 22.633, 16.784], [-25.798, 26.086, 16.788], [-12.72, 15.006, 16.762], [-16.183, 18.428, 16.795], [-19.646, 21.851, 16.759], [-23.097, 25.301, 16.76], [-10.782, 16.944, 16.764], [-14.199, 20.409, 16.798], [-17.627, 23.868, 16.76], [-21.079, 27.318, 16.758], [-12.334, 16.563, 19.104], [-15.779, 20.008, 19.104], [-19.223, 23.452, 19.104], [-22.668, 26.897, 19.104], [-10.366, 18.532, 19.104], [-13.81, 21.976, 19.104], [-21.192, 21.484, 19.104], [-24.636, 24.929, 19.104], [-11.596, 13.857, 19.104], [-15.041, 17.302, 19.104], [-18.485, 20.746, 19.104], [-21.93, 24.191, 19.104], [-9.628, 15.825, 19.104], [-13.072, 19.27, 19.104], [-16.517, 22.714, 19.104], [-19.962, 26.159, 19.104], [-11.22, 15.449, 21.412], [-14.664, 18.893, 21.412], [-18.109, 22.338, 21.412], [-21.553, 25.782, 21.412], [-9.251, 17.417, 21.412], [-12.696, 20.862, 21.412], [-20.077, 20.37, 21.412], [-23.521, 23.814, 21.412], [-13.926, 16.187, 21.412], [-17.37, 19.631, 21.412], [-20.815, 23.076, 21.412], [-24.26, 26.52, 21.412], [-11.958, 18.155, 21.412], [-15.402, 21.6, 21.412], [-18.847, 25.044, 21.412], [-22.291, 28.489, 21.412]]}, "notes_on_the_results": {"warnings": ["The ceramic's top, from which the height is taken, is at its highest Cl, and 0.41 Å above the bare face's. Of the atoms in its outer 1 Å, 3 of 7 Cl have risen by 0.37 to 0.41 Å, 3 of 7 Na have risen by 0.10 to 0.11 Å and 4 of 7 Cl have sunk by 0.12 to 0.21 Å. The rest have kept their heights within 0.1 Å."]}, "run_times": ["search of a film's placings with PET-MAD (106 atoms): 87 s on 16 vCPUs (Intel Xeon).", "r²SCAN+rVV10 relaxation of a slab, 5 runs (42 to 106 atoms): 23 to 174 s each on 16 vCPUs (AMD EPYC).", "r²SCAN+rVV10 levels of a slab (106 atoms): 75 s on 16 vCPUs (AMD EPYC)."]}